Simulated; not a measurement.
{"series": "Ru on C's site in different crystals, at a charge of 0, as a scatterer of heat", "what_changes": "the host, in order of its own conductivity", "about": "These values are gathered from the members' own records, and the series may have further members that aren't given here. A pair of members is compared in the methods that have both. The methods disagree on it if two put it in opposite orders, each by more than any stated margin, and it's otherwise too close to tell if one is within that margin. Signs are counted likewise. A percentage is null where the mean size is within the margin. Agreement between methods doesn't show that they're right.", "quantities": [{"quantity": "the thermal resistivity that 1e20 defects per cm³ add at 300 K, in m K/kW", "methods_and_checks": ["Each value is from VASP's force constants in that method, our T-matrix for one defect, and phono3py's Boltzmann equation, with our own sum over the three lowest branches. HSE06 and PBEsol take part of their force constants from r²SCAN, so the three aren't independent. Scattering by free carriers is left out, and for dopants that give them the measured added resistivity is typically four times r²SCAN's. For other impurities r²SCAN's is typically off by a factor of 1.6, either way. Both missed our pass mark of 1.5. Defects nearly always lower the conductivity, so the tally of signs says little here."], "members": [{"member": "4H-SiC", "note": "It's rough in HSE06, for a reason that its own record gives. It's at 2a (0, 0, 0.1874).", "r²SCAN": 4.43, "HSE06": 5.49, "PBEsol": 4.8}, {"member": "3C-SiC", "r²SCAN": 3.61, "HSE06": 3.55, "PBEsol": 3.85}, {"member": "diamond", "r²SCAN": 1.48, "HSE06": 1.38, "PBEsol": 1.46}], "agreement": {"all methods": {"on_each_member's_sign": {"agree": 3, "disagree": 0}, "on_each_pair's_order": {"agree": 3, "disagree": 0}}, "HSE06 against r²SCAN": {"on_each_member's_sign": {"agree": 3, "disagree": 0}, "on_each_pair's_order": {"agree": 3, "disagree": 0}, "mean_difference": 0.3, "mean_absolute_difference_as_percent_of_the_mean_size": 12.8, "mean_absolute_difference_in_changes_between_members_as_percent_of_their_mean_size": 39.3}, "PBEsol against r²SCAN": {"on_each_member's_sign": {"agree": 3, "disagree": 0}, "on_each_pair's_order": {"agree": 3, "disagree": 0}, "mean_difference": 0.197, "mean_absolute_difference_as_percent_of_the_mean_size": 6.6, "mean_absolute_difference_in_changes_between_members_as_percent_of_their_mean_size": 13.2}}}, {"quantity": "the fall in the conductivity, as a mean over directions, at 300 K with 1e20 defects per cm³, in per cent", "methods_and_checks": ["Each value is from VASP's force constants in that method, our T-matrix for one defect, and phono3py's Boltzmann equation, with our own sum over the three lowest branches. HSE06 and PBEsol take part of their force constants from r²SCAN, so the three aren't independent. Scattering by free carriers is left out, and for dopants that give them the measured added resistivity is typically four times r²SCAN's. For other impurities r²SCAN's is typically off by a factor of 1.6, either way. Both missed our pass mark of 1.5. Defects nearly always lower the conductivity, so the tally of signs says little here."], "members": [{"member": "4H-SiC", "note": "It's rough in HSE06, for a reason that its own record gives. It's at 2a (0, 0, 0.1874).", "r²SCAN": 64.6, "HSE06": 71.4, "PBEsol": 66.6}, {"member": "3C-SiC", "r²SCAN": 63.3, "HSE06": 64.8, "PBEsol": 64.1}, {"member": "diamond", "r²SCAN": 77.0, "HSE06": 77.6, "PBEsol": 76.5}], "agreement": {"margin": 1.0, "all methods": {"on_each_member's_sign": {"agree": 3, "disagree": 0}, "on_each_pair's_order": {"agree": 3, "disagree": 0}}, "HSE06 against r²SCAN": {"on_each_member's_sign": {"agree": 3, "disagree": 0}, "on_each_pair's_order": {"agree": 3, "disagree": 0}, "mean_difference": 2.97, "mean_absolute_difference_as_percent_of_the_mean_size": 4.3, "mean_absolute_difference_in_changes_between_members_as_percent_of_their_mean_size": 45.3}, "PBEsol against r²SCAN": {"on_each_member's_sign": {"agree": 3, "disagree": 0}, "on_each_pair's_order": {"agree": 3, "disagree": 0}, "mean_difference": 0.767, "mean_absolute_difference_as_percent_of_the_mean_size": 1.6, "mean_absolute_difference_in_changes_between_members_as_percent_of_their_mean_size": 18.2}}}, {"quantity": "the guest's mean stiffness against being moved alone, as a change in per cent from that of the atom that it replaces", "methods_and_checks": ["Each value is from VASP's force constants in that method, our T-matrix for one defect, and phono3py's Boltzmann equation, with our own sum over the three lowest branches. HSE06 and PBEsol take part of their force constants from r²SCAN, so the three aren't independent. Scattering by free carriers is left out, and for dopants that give them the measured added resistivity is typically four times r²SCAN's. For other impurities r²SCAN's is typically off by a factor of 1.6, either way. Both missed our pass mark of 1.5."], "members": [{"member": "4H-SiC", "note": "It's rough in HSE06, for a reason that its own record gives. It's at 2a (0, 0, 0.1874).", "r²SCAN": 9.0, "HSE06": 0.0, "PBEsol": 7.0}, {"member": "3C-SiC", "r²SCAN": 8.0, "HSE06": 1.0, "PBEsol": 5.0}, {"member": "diamond", "r²SCAN": 5.0, "HSE06": 0.0, "PBEsol": 3.0}], "agreement": {"margin": 2.0, "all methods": {"on_each_member's_sign": {"agree": 0, "disagree": 0, "too_close_to_tell": 3}, "on_each_pair's_order": {"agree": 0, "disagree": 0, "too_close_to_tell": 3}}, "HSE06 against r²SCAN": {"on_each_member's_sign": {"agree": 0, "disagree": 0, "too_close_to_tell": 3}, "on_each_pair's_order": {"agree": 0, "disagree": 0, "too_close_to_tell": 3}, "mean_difference": -7.0, "mean_absolute_difference_as_percent_of_the_mean_size": 95.5, "mean_absolute_difference_in_changes_between_members_as_percent_of_their_mean_size": 100.0}, "PBEsol against r²SCAN": {"on_each_member's_sign": {"agree": 3, "disagree": 0}, "on_each_pair's_order": {"agree": 1, "disagree": 0, "too_close_to_tell": 2}, "mean_difference": -2.33, "mean_absolute_difference_as_percent_of_the_mean_size": 31.8, "mean_absolute_difference_in_changes_between_members_as_percent_of_their_mean_size": 25.0}}}]}